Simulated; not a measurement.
{"formula": "TaMnAl2", "space_group": "P4mm", "property": "orbital make-up of the electronic states", "method": {"name": "r²SCAN, with Löwdin's projections of the states", "program": "our DFT code", "known_error": "In our tests on 61 crystals, our DFT code and VASP agreed within 0.05 eV on a centre and 1 point on a share nine times in ten, but another choice of orbitals often changes a share by 10 to 60% of itself, and typically moves a centre by 0.1 eV, or by 0.3 for an early metal's d and 0.7 for a metal's p."}, "notes": ["Our DFT code projects the states on free atoms' orbitals, made orthogonal by Löwdin's method, and our own script averages over energy, so counts and shares are approximate.", "A shell's centre is the mean energy of the middle 80% of its filled states, over all its element's atoms, and its marks are the means around their 10% and 90% points. Its count includes its share of the bonds, so a formally empty shell has one too.", "Energies are from the Fermi level, and states are counted down to −12 eV, or −17 for Ta 5d and Al 3p. A shell may have gaps between its marks, so its centre is a mean and needn't be a level. Weight in a distant band can pull a mark far out, and the centre too.", "Densities of states are of both spins, and are converged to about 5%, except beside narrow peaks and in dips. Those at the Fermi level are averaged over about 0.1 eV, so beside a steep edge they take in its tail.", "The rest of the states lies in shells that aren't named, such as most elements' outer s, or in no orbital, as between the atoms. Most metals' empty p shells aren't projected on, so their neighbours' counts and shares take in part of that weight.", "These states are calculated without spin–orbit coupling, which would split Ta 5d."], "values": {"filled_shells": {"Ta 5d": {"electrons_per_atom": 4.1, "centre_eV": -2.39, "lower_mark_eV": -4.9, "upper_mark_eV": -0.5}, "Mn 3d": {"electrons_per_atom": 6.0, "centre_eV": -1.55, "lower_mark_eV": -3.5, "upper_mark_eV": -0.5}, "Al 3p": {"electrons_per_atom": 2.2, "centre_eV": -3.8, "lower_mark_eV": -7.9, "upper_mark_eV": -0.8}}, "states_at_the_fermi_level_per_eV_per_atom": 0.46, "mean_states_per_eV_per_atom_in_ranges_from_the_fermi_level": {"−1.5 to 0 eV": 0.98, "−0.3 to 0 eV": 0.48, "0 to 0.3 eV": 0.35, "0 to 1.5 eV": 0.47}, "shares_at_the_fermi_level_percent": {"Ta 5d": 36, "Mn 3d": 28, "Al 3p": 19, "the rest": 16}, "states_at_the_fermi_level_per_eV_per_atom_of_its_element": {"Ta 5d": 0.66, "Mn 3d": 0.52, "Al 3p": 0.17}}, "structure": {"cell": {"a": 3.076, "c": 6.094}, "sites": [["Ta", "1a", 0, 0, 0], ["Mn", "1b", 0.5, 0.5, 0.2312], ["Al", "1a", 0, 0, 0.4503], ["Al", "1b", 0.5, 0.5, 0.7146]], "relaxed_in": "r²SCAN", "starting_structure": "a calculated one from the Alexandria database"}, "ground_state": {"method": "r²SCAN", "program": "our DFT code", "energy_above_hull_meV_per_atom": 196, "magnetic_order": "none"}, "notes_on_the_results": {"notes": ["Within 1.5 eV of the Fermi level the density of states, per eV and atom and averaged over about 0.1 eV, is highest (1.53) at −1.10 eV. It stays above half of that from −2.38 to −0.38 eV, which reaches beyond those 1.5 eV. Within 1.5 eV of the Fermi level it is lowest (0.26) at +0.60 eV."]}, "run_times": {"this_property": ["Our DFT code, r²SCAN single point with density of states (4 atoms, 864 k-points, 4,851-point k-mesh for the density of states): 37 s on 4 vCPUs (Intel Xeon)."]}}